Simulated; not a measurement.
{"formula": "Hf2ZnAl3", "space_group": "R-3m", "property": "optical response and colour of a metal", "method": {"name": "r²SCAN", "program": "dft", "known_error": "In our tests on 21 metals, its reflectance near 633 nm missed the measured one by 4 percentage points in the median, but by 19 to 28 in copper, TiN and AuAl₂, and in an earlier test by 38 in VN."}, "notes": ["The spectrum is that of independent particles, without local fields or spin–orbit coupling. The free electrons' damping isn't calculated, but taken as 0.1 eV. The transitions between bands are smeared by 0.1 eV, and their lifetimes, which would smooth peaks and dips, are left out.", "A reflectance is a flat surface's at normal incidence, and the colour is that of its mirror reflection in daylight. They and ε are means over polarisations. The film is free-standing and has that mean ε, and the sunlight is AM1.5G. The sphere is far smaller than the wavelength, and a value for a range is a mean over photon energy.", "The lowest plasmon is taken as the first energy at which ε₁ rises through zero with an ε₂ under 2, or under 5 if that zero is sharp. The strongest peak of energy loss can lie far higher. Over 8 eV ε₁ often grazes zero, so the plasmon can be many eV wide, and another zero could have counted. Its energy hasn't been tested against measurement."], "structure": {"cell": {"a": 5.26, "c": 12.603}, "sites": [["Hf", "6c", 0, 0, 0.3756], ["Zn", "3a", 0, 0, 0], ["Al", "9d", 0.5, 0, 0.5]], "relaxed_in": "r²SCAN", "starting_structure": "a calculated one from the Materials Project"}, "values": {"unscreened_plasma_energy_of_free_electrons_eV": 3.37, "least_unscreened_plasma_energy_over_polarisations_eV": 3.25, "polarisation_of_plasmon_and_onset": "none, as they are those of the mean ε", "lowest_plasmon_eV": 15.98, "interband_onset_eV": null, "reflectance_percent": {"450 nm": 55, "550 nm": 58, "633 nm": 55, "650 nm": 54}, "permittivity_at_633_nm": {"ε1": 10, "ε2": 28}, "interband_ε2": {"0.5 eV": 35, "0.75 eV": 30, "1 eV": 28, "1.25 eV": 30, "1.5 eV": 28, "2 eV": 29, "3 eV": 20, "5 eV": 12}, "colour_CIELAB": {"L*": 80, "a*": -1, "b*": 2, "C*": 2}, "sunlight_absorbed_by_an_opaque_piece_percent": 44, "daylight_through_a_10_nm_film_percent": 16, "width_of_hyperbolic_range_eV": 0.0, "absorption_of_a_small_sphere_in_water_um2_per_um3": {"400 to 700 nm": 11, "700 to 1350 nm": 3.9}, "mean_interband_ε2_from_800_to_2500_nm": 29}, "ground_state": {"method": "r²SCAN", "program": "dft", "energy_above_hull_meV_per_atom": 0, "magnetic_order": "none"}, "notes_on_the_results": {"notes": ["The free electrons' plasma energy is 3.37 eV (3.4 across c and 3.2 along c). The mean ε₁ first rises through zero at 0.61 eV, but with an ε₂ of 36 that is too damped to count as a plasmon. The lowest zero that is sharp, or has little loss, is the plasmon at 15.98 eV.", "The mean ε₂ of the transitions between bands is already over 1 at 0.3 eV, the lowest energy that is looked at, so no onset is given. A clear window, in which it stays under 1 just above the plasmon, is looked for only where the plasmon lies under 5 eV.", "At 633 nm, depending on the polarisation, it reflects 53% across c and 58% along c, a contrast of 5 points.", "The absorption of a small sphere of it in water has no strong, clear peak between 0.5 and 5 eV, but rises to 47 μm² per μm³ by 5 eV. The sphere's plasmon needs ε₁ near −3.5 and a small ε₂.", "From 2.13 eV to 2.86 eV, ε₁ is negative for one polarisation and positive for another, and that is the widest of several such stretches. But to count as hyperbolic it has to be larger in size than ε₂ in both, and no such range is 0.05 eV wide. Within that stretch it comes nearest at 2.74 eV, where ε is 3.7 + 23i across c and −3.1 + 20i along c."]}, "run_times": {"this_property": ["r²SCAN single point with independent-particle optics (6 atoms, 676 k-points, 41 empty bands, k·p interpolation between the k-points): 16 min on 4 vCPUs (AMD EPYC)."]}}